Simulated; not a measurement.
{"material": "amorphous Ga₀.₉Ba₀.₁O₁.₄₅ on 4H-SiC", "family": "amorphous insulators on GaN and silicon carbide", "design": {"channel": "4H-SiC", "host": "Ga", "guest": "Ba", "share": 0.1, "nitrogen": 0}, "what": "one periodic stack of amorphous Ga₀.₉Ba₀.₁O₁.₄₅ and 4H-SiC(0001), with two interfaces", "formula": "Ba5Ga42C120H24O80Si120", "method": "Quenched from the melt with the learned potential PET-MAD, and partly relaxed in r²SCAN with the channel's inner planes held. The barriers use this stack's line-up, HSE06 edges for the channel, and dielectric-dependent PBE0 edges for the vibrating glass. The channel is two mirrored halves, whose backs are capped with hydrogen and face each other across a gap.", "check_against_measurements": {"summary": "Barriers for holes were compared with 18 photoemission values from three groups, mostly of simple oxides on GaN. A change of insulator within one group's values was 0.63 eV off, against 1.03 eV for predicting no change, but among the metal oxides alone it was hardly better than predicting no change. Barriers for electrons failed the same check (1.6 eV off, no better than no change), and oxynitrides, the interface's own dipole and the other properties are unchecked.", "properties": {"barrier for holes": {"bar": "missed, with an error in a change of 0.63 eV, where 0.5 was allowed and predicting no change gives 1.03", "least_change_taken_as_resolved": "0.65 eV"}}, "failed": {"barrier for electrons": "an error in a change of 1.63 eV, against a bar of 0.50 and 1.60 for predicting no change"}}, "known_limit": "Against 12 measured cases on GaN and SiC, ten of this method's conduction edges were within about 0.8 eV, as often high as low. MgO's was about 3 eV too low, and that of an oxide of Al and Ti 1.5 eV too high. So a change in the barrier for electrons between insulators was no better than predicting none.", "caveats": ["By our own rule, a cell is partly crystallised if its cations' strongest Bragg peak is over half a perfect crystal's. Glassy ones have 0.15 to 0.4 of it, and some lie between.", "The hybrid's gaps of these glasses can miss those of real films by about 2 eV either way. Silica's is 9.9 eV against a measured 8.9 (Afanas'ev and Stesmans, 2000), and MgO's barriers on GaN are 2.3 eV for holes and 0.1 for electrons, against a measured 1.2 and 2.8 (Supardan and colleagues, 2019)."], "quench_ps": 13.8, "partly_crystallised": false, "strongest_bragg_peak_of_the_cations": 0.269, "barriers_ev": {"electrons": -0.602, "holes": 2.561}, "r2scan_gap_at_one_k_point_ev": 2.053, "largest_force_left_ev_angstrom": 0.053, "structure_from_learned_potential": {"lattice_angstrom": [[9.228, 5.328, 0.0], [-9.228, 5.328, 0.0], [0.0, 0.0, 46.475]], "sites_fractional": [["Si", 0.9982, 0.5007, 0.5903], ["Si", 0.1651, 0.8336, 0.5887], ["Si", 0.9978, 0.9992, 0.5887], ["Si", 0.1639, 0.3286, 0.5911], ["Si", 0.3292, 0.6661, 0.59], ["Si", 0.332, 0.1664, 0.5891], ["Si", 0.4997, 0.5005, 0.5902], ["Si", 0.6625, 0.8314, 0.5894], ["Si", 0.4958, 0.9983, 0.5899], ["Si", 0.6657, 0.3352, 0.5902], ["Si", 0.832, 0.6669, 0.5887], ["Si", 0.83, 0.1616, 0.5913], ["C", 0.1643, 0.666, 0.576], ["C", 0.3316, 1.0, 0.5758], ["C", 0.1652, 0.1649, 0.5758], ["C", 0.3312, 0.4992, 0.5773], ["C", 0.4972, 0.8323, 0.5762], ["C", 0.4986, 0.3336, 0.5763], ["C", 0.6649, 0.6666, 0.576], ["C", 0.8302, 0.9972, 0.576], ["C", 0.6646, 0.1664, 0.5773], ["C", 0.8321, 0.4998, 0.5761], ["C", 0.9985, 0.8328, 0.5756], ["C", 0.9974, 0.332, 0.5776], ["Si", 0.1662, 0.6663, 0.5355], ["Si", 0.3332, 0.0001, 0.5353], ["Si", 0.1664, 0.1665, 0.5355], ["Si", 0.3328, 0.4997, 0.5362], ["Si", 0.4995, 0.8332, 0.5356], ["Si", 0.4997, 0.3334, 0.5356], ["Si", 0.6662, 0.6667, 0.5354], ["Si", 0.8326, 0.9996, 0.5355], ["Si", 0.6664, 0.1667, 0.5362], ["Si", 0.8331, 0.4997, 0.5356], ["Si", 0.9998, 0.8333, 0.5352], ["Si", 0.9994, 0.333, 0.5364], ["C", 0.1667, 0.5, 0.522], ["C", 0.3333, 0.8333, 0.522], ["C", 0.1667, 1.0, 0.522], ["C", 0.3333, 0.3333, 0.522], ["C", 0.5, 0.6667, 0.522], ["C", 0.5, 0.1667, 0.522], ["C", 0.6667, 0.5, 0.522], ["C", 0.8333, 0.8333, 0.522], ["C", 0.6667, 1.0, 0.522], ["C", 0.8333, 0.3333, 0.522], ["C", 0.0, 0.6667, 0.522], ["C", 0.0, 0.1667, 0.522], ["Si", 0.1667, 0.5, 0.4813], ["Si", 0.3333, 0.8333, 0.4813], ["Si", 0.1667, 1.0, 0.4813], ["Si", 0.3333, 0.3333, 0.4813], ["Si", 0.5, 0.6667, 0.4813], ["Si", 0.5, 0.1667, 0.4813], ["Si", 0.6667, 0.5, 0.4813], ["Si", 0.8333, 0.8333, 0.4813], ["Si", 0.6667, 1.0, 0.4813], ["Si", 0.8333, 0.3333, 0.4813], ["Si", 0.0, 0.6667, 0.4813], ["Si", 0.0, 0.1667, 0.4813], ["C", 0.1667, 0.6667, 0.4677], ["C", 0.3333, 0.0, 0.4677], ["C", 0.1667, 0.1667, 0.4677], ["C", 0.3333, 0.5, 0.4677], ["C", 0.5, 0.8333, 0.4677], ["C", 0.5, 0.3333, 0.4677], ["C", 0.6667, 0.6667, 0.4677], ["C", 0.8333, 0.0, 0.4677], ["C", 0.6667, 0.1667, 0.4677], ["C", 0.8333, 0.5, 0.4677], ["C", 0.0, 0.8333, 0.4677], ["C", 0.0, 0.3333, 0.4677], ["Si", 0.1667, 0.6667, 0.4271], ["Si", 0.3333, 0.0, 0.4271], ["Si", 0.1667, 0.1667, 0.4271], ["Si", 0.3333, 0.5, 0.4271], ["Si", 0.5, 0.8333, 0.4271], ["Si", 0.5, 0.3333, 0.4271], ["Si", 0.6667, 0.6667, 0.4271], ["Si", 0.8333, 0.0, 0.4271], ["Si", 0.6667, 0.1667, 0.4271], ["Si", 0.8333, 0.5, 0.4271], ["Si", 0.0, 0.8333, 0.4271], ["Si", 0.0, 0.3333, 0.4271], ["C", 1.0, 0.5, 0.4137], ["C", 0.1667, 0.8333, 0.4137], ["C", 0.0, 0.0, 0.4137], ["C", 0.1667, 0.3333, 0.4137], ["C", 0.3333, 0.6667, 0.4137], ["C", 0.3333, 0.1667, 0.4137], ["C", 0.5, 0.5, 0.4137], ["C", 0.6667, 0.8333, 0.4137], ["C", 0.5, 1.0, 0.4137], ["C", 0.6667, 0.3333, 0.4137], ["C", 0.8333, 0.6667, 0.4137], ["C", 0.8333, 0.1667, 0.4137], ["Si", 1.0, 0.5, 0.3729], ["Si", 0.1667, 0.8333, 0.3729], ["Si", 0.0, 0.0, 0.3729], ["Si", 0.1667, 0.3333, 0.3729], ["Si", 0.3333, 0.6667, 0.3729], ["Si", 0.3333, 0.1667, 0.3729], ["Si", 0.5, 0.5, 0.3729], ["Si", 0.6667, 0.8333, 0.3729], ["Si", 0.5, 1.0, 0.3729], ["Si", 0.6667, 0.3333, 0.3729], ["Si", 0.8333, 0.6667, 0.3729], ["Si", 0.8333, 0.1667, 0.3729], ["C", 0.1667, 0.6667, 0.3594], ["C", 0.3333, 0.0, 0.3594], ["C", 0.1667, 0.1667, 0.3594], ["C", 0.3333, 0.5, 0.3594], ["C", 0.5, 0.8333, 0.3594], ["C", 0.5, 0.3333, 0.3594], ["C", 0.6667, 0.6667, 0.3594], ["C", 0.8333, 0.0, 0.3594], ["C", 0.6667, 0.1667, 0.3594], ["C", 0.8333, 0.5, 0.3594], ["C", 0.0, 0.8333, 0.3594], ["C", 0.0, 0.3333, 0.3594], ["H", 0.1667, 0.6667, 0.3364], ["H", 0.3333, 0.0, 0.3364], ["H", 0.1667, 0.1667, 0.3364], ["H", 0.3333, 0.5, 0.3364], ["H", 0.5, 0.8333, 0.3364], ["H", 0.5, 0.3333, 0.3364], ["H", 0.6667, 0.6667, 0.3364], ["H", 0.8333, 0.0, 0.3364], ["H", 0.6667, 0.1667, 0.3364], ["H", 0.8333, 0.5, 0.3364], ["H", 0.0, 0.8333, 0.3364], ["H", 0.0, 0.3333, 0.3364], ["Si", 0.0008, 0.5045, 0.001], ["Si", 0.1653, 0.8353, 0.9995], ["Si", 0.0012, 0.0055, 0.0008], ["Si", 0.1652, 0.339, 0.0011], ["Si", 0.3448, 0.6716, 0.9969], ["Si", 0.3291, 0.1673, 0.9981], ["Si", 0.5059, 0.5027, 0.9998], ["Si", 0.6716, 0.838, 0.0001], ["Si", 0.5021, 0.0028, 0.9994], ["Si", 0.6677, 0.337, 0.0005], ["Si", 0.8327, 0.6691, 0.0011], ["Si", 0.8305, 0.1703, 0.0013], ["C", 0.1724, 0.6707, 0.0117], ["C", 0.3325, 0.0015, 0.0121], ["C", 0.1672, 0.1712, 0.0136], ["C", 0.337, 0.5034, 0.0127], ["C", 0.5035, 0.8372, 0.013], ["C", 0.4982, 0.3321, 0.0129], ["C", 0.6684, 0.6703, 0.0141], ["C", 0.8353, 0.0053, 0.0137], ["C", 0.6654, 0.1692, 0.0141], ["C", 0.8342, 0.5033, 0.0142], ["C", 0.0007, 0.8368, 0.0136], ["C", 0.9977, 0.3366, 0.0143], ["Si", 0.1685, 0.6678, 0.0534], ["Si", 0.3331, 0.0003, 0.0535], ["Si", 0.1673, 0.1676, 0.0541], ["Si", 0.3344, 0.5011, 0.0536], ["Si", 0.5001, 0.8335, 0.0537], ["Si", 0.499, 0.3326, 0.0538], ["Si", 0.6667, 0.6671, 0.0543], ["Si", 0.8336, 0.0008, 0.0544], ["Si", 0.6662, 0.1669, 0.0544], ["Si", 0.8333, 0.5003, 0.0545], ["Si", 0.0003, 0.8339, 0.0543], ["Si", 0.9994, 0.3338, 0.0546], ["C", 0.1667, 0.5, 0.0676], ["C", 0.3333, 0.8333, 0.0676], ["C", 0.1667, 1.0, 0.0676], ["C", 0.3333, 0.3333, 0.0676], ["C", 0.5, 0.6667, 0.0676], ["C", 0.5, 0.1667, 0.0676], ["C", 0.6667, 0.5, 0.0676], ["C", 0.8333, 0.8333, 0.0676], ["C", 0.6667, 1.0, 0.0676], ["C", 0.8333, 0.3333, 0.0676], ["C", 0.0, 0.6667, 0.0676], ["C", 0.0, 0.1667, 0.0676], ["Si", 0.1667, 0.5, 0.1084], ["Si", 0.3333, 0.8333, 0.1084], ["Si", 0.1667, 1.0, 0.1084], ["Si", 0.3333, 0.3333, 0.1084], ["Si", 0.5, 0.6667, 0.1084], ["Si", 0.5, 0.1667, 0.1084], ["Si", 0.6667, 0.5, 0.1084], ["Si", 0.8333, 0.8333, 0.1084], ["Si", 0.6667, 1.0, 0.1084], ["Si", 0.8333, 0.3333, 0.1084], ["Si", 0.0, 0.6667, 0.1084], ["Si", 0.0, 0.1667, 0.1084], ["C", 0.1667, 0.6667, 0.1219], ["C", 0.3333, 0.0, 0.1219], ["C", 0.1667, 0.1667, 0.1219], ["C", 0.3333, 0.5, 0.1219], ["C", 0.5, 0.8333, 0.1219], ["C", 0.5, 0.3333, 0.1219], ["C", 0.6667, 0.6667, 0.1219], ["C", 0.8333, 0.0, 0.1219], ["C", 0.6667, 0.1667, 0.1219], ["C", 0.8333, 0.5, 0.1219], ["C", 0.0, 0.8333, 0.1219], ["C", 0.0, 0.3333, 0.1219], ["Si", 0.1667, 0.6667, 0.1625], ["Si", 0.3333, 0.0, 0.1625], ["Si", 0.1667, 0.1667, 0.1625], ["Si", 0.3333, 0.5, 0.1625], ["Si", 0.5, 0.8333, 0.1625], ["Si", 0.5, 0.3333, 0.1625], ["Si", 0.6667, 0.6667, 0.1625], ["Si", 0.8333, 0.0, 0.1625], ["Si", 0.6667, 0.1667, 0.1625], ["Si", 0.8333, 0.5, 0.1625], ["Si", 0.0, 0.8333, 0.1625], ["Si", 0.0, 0.3333, 0.1625], ["C", 1.0, 0.5, 0.176], ["C", 0.1667, 0.8333, 0.176], ["C", 0.0, 0.0, 0.176], ["C", 0.1667, 0.3333, 0.176], ["C", 0.3333, 0.6667, 0.176], ["C", 0.3333, 0.1667, 0.176], ["C", 0.5, 0.5, 0.176], ["C", 0.6667, 0.8333, 0.176], ["C", 0.5, 1.0, 0.176], ["C", 0.6667, 0.3333, 0.176], ["C", 0.8333, 0.6667, 0.176], ["C", 0.8333, 0.1667, 0.176], ["Si", 1.0, 0.5, 0.2167], ["Si", 0.1667, 0.8333, 0.2167], ["Si", 0.0, 0.0, 0.2167], ["Si", 0.1667, 0.3333, 0.2167], ["Si", 0.3333, 0.6667, 0.2167], ["Si", 0.3333, 0.1667, 0.2167], ["Si", 0.5, 0.5, 0.2167], ["Si", 0.6667, 0.8333, 0.2167], ["Si", 0.5, 1.0, 0.2167], ["Si", 0.6667, 0.3333, 0.2167], ["Si", 0.8333, 0.6667, 0.2167], ["Si", 0.8333, 0.1667, 0.2167], ["C", 0.1667, 0.6667, 0.2303], ["C", 0.3333, 0.0, 0.2303], ["C", 0.1667, 0.1667, 0.2303], ["C", 0.3333, 0.5, 0.2303], ["C", 0.5, 0.8333, 0.2303], ["C", 0.5, 0.3333, 0.2303], ["C", 0.6667, 0.6667, 0.2303], ["C", 0.8333, 0.0, 0.2303], ["C", 0.6667, 0.1667, 0.2303], ["C", 0.8333, 0.5, 0.2303], ["C", 0.0, 0.8333, 0.2303], ["C", 0.0, 0.3333, 0.2303], ["H", 0.1667, 0.6667, 0.2533], ["H", 0.3333, 0.0, 0.2533], ["H", 0.1667, 0.1667, 0.2533], ["H", 0.3333, 0.5, 0.2533], ["H", 0.5, 0.8333, 0.2533], ["H", 0.5, 0.3333, 0.2533], ["H", 0.6667, 0.6667, 0.2533], ["H", 0.8333, 0.0, 0.2533], ["H", 0.6667, 0.1667, 0.2533], ["H", 0.8333, 0.5, 0.2533], ["H", 0.0, 0.8333, 0.2533], ["H", 0.0, 0.3333, 0.2533], ["Ga", 0.65, 0.1789, 0.9462], ["Ga", 0.7921, 0.9772, 0.8433], ["O", 0.7974, 0.7589, 0.7716], ["O", 0.9958, 0.9952, 0.6243], ["O", 0.8413, 0.5847, 0.916], ["O", 0.3842, 0.4502, 0.7792], ["O", 0.2757, 0.0189, 0.8073], ["O", 0.8262, 0.8364, 0.667], ["O", 0.9574, 0.6802, 0.8621], ["O", 0.0245, 0.2608, 0.772], ["Ga", 0.3378, 0.5843, 0.7915], ["Ga", 0.6703, 0.5346, 0.9374], ["O", 0.5502, 0.3739, 0.9149], ["Ga", 0.8187, 0.1975, 0.7427], ["O", 0.4205, 0.1814, 0.7581], ["O", 0.7865, 0.008, 0.75], ["Ga", 0.2754, 0.8375, 0.8978], ["O", 0.3738, 0.6787, 0.9621], ["O", 0.8355, 0.674, 0.6243], ["O", 0.1114, 0.6821, 0.9116], ["O", 0.6511, 0.1658, 0.7185], ["Ba", 0.9366, 0.3732, 0.8138], ["O", 0.7883, 0.3987, 0.8653], ["O", 0.4426, 0.8429, 0.9093], ["O", 0.9838, 0.3197, 0.7202], ["O", 0.4948, 0.6725, 0.6722], ["O", 0.6097, 0.517, 0.8574], ["Ga", 0.995, 0.8363, 0.6477], ["O", 0.2323, 0.8591, 0.7489], ["O", 0.648, 0.823, 0.6255], ["O", 0.8976, 0.161, 0.856], ["Ga", 0.1166, 0.6905, 0.7689], ["O", 0.0951, 0.6976, 0.8078], ["O", 0.1575, 0.0005, 0.6671], ["O", 0.4259, 0.6356, 0.8643], ["O", 0.8332, 0.6614, 0.9658], ["O", 0.7862, 0.8239, 0.8646], ["Ga", 0.6066, 0.9951, 0.8924], ["O", 0.1631, 0.3111, 0.6254], ["O", 0.1623, 0.838, 0.6244], ["Ga", 0.1744, 0.8603, 0.8302], ["Ga", 0.1464, 0.3958, 0.7444], ["O", 0.7543, 0.4925, 0.8069], ["O", 0.9929, 0.1574, 0.6719], ["O", 0.5344, 0.7118, 0.7493], ["O", 0.6078, 0.9469, 0.8545], ["Ga", 0.9529, 0.5273, 0.8903], ["O", 0.8126, 0.9765, 0.8042], ["O", 0.1639, 0.5053, 0.6742], ["Ga", 0.7869, 0.5841, 0.7719], ["O", 0.6678, 0.5063, 0.6692], ["O", 0.7153, 0.9502, 0.9159], ["O", 0.6693, 0.3528, 0.6254], ["Ga", 0.8236, 0.0075, 0.6522], ["O", 0.9959, 0.6738, 0.6681], ["Ga", 0.276, 0.1254, 0.8737], ["Ga", 0.6079, 0.3068, 0.8853], ["O", 0.5255, 0.5054, 0.9653], ["Ga", 0.6543, 0.664, 0.6524], ["Ga", 0.9589, 0.839, 0.8797], ["Ba", 0.4588, 0.3015, 0.8117], ["O", 0.0063, 0.0107, 0.9653], ["O", 0.1163, 0.9654, 0.8566], ["Ba", 0.3255, 0.3878, 0.9263], ["O", 0.5855, 0.652, 0.9169], ["O", 0.9988, 0.518, 0.6257], ["O", 0.3056, 0.1548, 0.9628], ["Ga", 0.6548, 0.1668, 0.6774], ["Ga", 0.9881, 0.6575, 0.944], ["O", 0.9838, 0.9078, 0.9169], ["Ga", 0.4825, 0.5175, 0.7454], ["Ga", 0.675, 0.8317, 0.7757], ["O", 0.8241, 0.1806, 0.9651], ["O", 0.0117, 0.1888, 0.9208], ["Ga", 0.6041, 0.6599, 0.8774], ["O", 0.5159, 0.5055, 0.6254], ["O", 0.8207, 0.1387, 0.6256], ["Ga", 0.5032, 0.3406, 0.6507], ["Ga", 0.8821, 0.9938, 0.9345], ["O", 0.4591, 0.1849, 0.8614], ["O", 0.5159, 0.0126, 0.9643], ["Ga", 0.5391, 0.7829, 0.9378], ["Ba", 0.9613, 0.8252, 0.7184], ["Ga", 0.6033, 0.2731, 0.7454], ["O", 0.3229, 0.677, 0.6254], ["O", 0.0868, 0.0245, 0.7585], ["Ga", 0.2541, 0.4539, 0.8572], ["O", 0.0967, 0.4501, 0.8754], ["O", 0.9057, 0.3594, 0.9144], ["Ga", 0.1588, 0.6599, 0.6514], ["O", 0.7481, 0.278, 0.7686], ["O", 0.6486, 0.9881, 0.6715], ["Ga", 0.8304, 0.5009, 0.651], ["O", 0.6754, 0.3402, 0.9651], ["O", 0.9996, 0.5057, 0.9651], ["O", 0.6256, 0.1611, 0.9071], ["O", 0.6278, 0.4651, 0.7461], ["Ga", 0.3275, 0.0017, 0.6508], ["O", 0.2037, 0.5741, 0.7633], ["O", 0.9421, 0.6096, 0.751], ["O", 0.3377, 0.167, 0.6248], ["Ga", 0.4342, 0.7878, 0.8419], ["Ga", 0.162, 0.1748, 0.6515], ["Ga", 0.2526, 0.0199, 0.7683], ["Ga", 0.9929, 0.3291, 0.6797], ["Ga", 0.1617, 0.995, 0.9418], ["O", 0.6909, 0.8494, 0.9652], ["Ga", 0.99, 0.3326, 0.9466], ["O", 0.2685, 0.0098, 0.9076], ["O", 0.3353, 0.3279, 0.6697], ["O", 0.295, 0.8283, 0.8568], ["Ga", 0.3319, 0.4924, 0.6804], ["Ga", 0.9559, 0.0637, 0.7738], ["O", 0.3155, 0.4547, 0.7214], ["Ba", 0.4502, 0.8611, 0.721], ["O", 0.4868, 0.1675, 0.6693], ["O", 0.3238, 0.8317, 0.6692], ["O", 0.8281, 0.3386, 0.6712], ["O", 0.4813, 0.7667, 0.8044], ["Ga", 0.9704, 0.2627, 0.8884], ["O", 0.476, 0.9824, 0.625], ["O", 0.148, 0.3491, 0.9665], ["O", 0.1436, 0.8315, 0.9631], ["Ga", 0.7843, 0.5521, 0.844], ["O", 0.2563, 0.291, 0.8714], ["O", 0.2176, 0.4838, 0.8211], ["Ga", 0.486, 0.8302, 0.6486]]}, "structure_after_r2scan": {"lattice_angstrom": [[9.228, 5.328, 0.0], [-9.228, 5.328, 0.0], [0.0, 0.0, 46.475]], "sites_fractional": [["Si", 0.9991, 0.5, 0.5902], ["Si", 0.1659, 0.8329, 0.5885], ["Si", 0.9988, 0.9988, 0.5886], ["Si", 0.1652, 0.3281, 0.5911], ["Si", 0.3301, 0.6654, 0.5898], ["Si", 0.3332, 0.1658, 0.589], ["Si", 0.5007, 0.4998, 0.5901], ["Si", 0.6635, 0.8308, 0.5891], ["Si", 0.4968, 0.9978, 0.5897], ["Si", 0.6668, 0.3345, 0.5901], ["Si", 0.8328, 0.6663, 0.5886], ["Si", 0.8309, 0.161, 0.5912], ["C", 0.1651, 0.6655, 0.576], ["C", 0.3325, 0.9994, 0.5758], ["C", 0.1661, 0.1644, 0.5758], ["C", 0.3321, 0.4987, 0.5774], ["C", 0.4981, 0.8318, 0.5762], ["C", 0.4994, 0.3329, 0.5763], ["C", 0.6658, 0.666, 0.576], ["C", 0.8312, 0.9967, 0.576], ["C", 0.6655, 0.1658, 0.5774], ["C", 0.833, 0.4994, 0.5761], ["C", 0.9993, 0.8324, 0.5756], ["C", 0.9984, 0.3315, 0.5777], ["Si", 0.1663, 0.6661, 0.5355], ["Si", 0.3333, 0.0, 0.5353], ["Si", 0.1666, 0.1664, 0.5355], ["Si", 0.3329, 0.4996, 0.5362], ["Si", 0.4997, 0.833, 0.5356], ["Si", 0.4998, 0.3332, 0.5356], ["Si", 0.6664, 0.6665, 0.5354], ["Si", 0.8328, 0.9994, 0.5355], ["Si", 0.6666, 0.1666, 0.5361], ["Si", 0.8333, 0.4996, 0.5356], ["Si", 0.9999, 0.8332, 0.5352], ["Si", 0.9996, 0.3329, 0.5364], ["C", 0.1667, 0.5, 0.522], ["C", 0.3333, 0.8333, 0.522], ["C", 0.1667, 1.0, 0.522], ["C", 0.3333, 0.3333, 0.522], ["C", 0.5, 0.6667, 0.522], ["C", 0.5, 0.1667, 0.522], ["C", 0.6667, 0.5, 0.522], ["C", 0.8333, 0.8333, 0.522], ["C", 0.6667, 1.0, 0.522], ["C", 0.8333, 0.3333, 0.522], ["C", 0.0, 0.6667, 0.522], ["C", 0.0, 0.1667, 0.522], ["Si", 0.1667, 0.5, 0.4813], ["Si", 0.3333, 0.8333, 0.4813], ["Si", 0.1667, 1.0, 0.4813], ["Si", 0.3333, 0.3333, 0.4813], ["Si", 0.5, 0.6667, 0.4813], ["Si", 0.5, 0.1667, 0.4813], ["Si", 0.6667, 0.5, 0.4813], ["Si", 0.8333, 0.8333, 0.4813], ["Si", 0.6667, 1.0, 0.4813], ["Si", 0.8333, 0.3333, 0.4813], ["Si", 0.0, 0.6667, 0.4813], ["Si", 0.0, 0.1667, 0.4813], ["C", 0.1667, 0.6667, 0.4677], ["C", 0.3333, 0.0, 0.4677], ["C", 0.1667, 0.1667, 0.4677], ["C", 0.3333, 0.5, 0.4677], ["C", 0.5, 0.8333, 0.4677], ["C", 0.5, 0.3333, 0.4677], ["C", 0.6667, 0.6667, 0.4677], ["C", 0.8333, 0.0, 0.4677], ["C", 0.6667, 0.1667, 0.4677], ["C", 0.8333, 0.5, 0.4677], ["C", 0.0, 0.8333, 0.4677], ["C", 0.0, 0.3333, 0.4677], ["Si", 0.1667, 0.6667, 0.4271], ["Si", 0.3333, 0.0, 0.4271], ["Si", 0.1667, 0.1667, 0.4271], ["Si", 0.3333, 0.5, 0.4271], ["Si", 0.5, 0.8333, 0.4271], ["Si", 0.5, 0.3333, 0.4271], ["Si", 0.6667, 0.6667, 0.4271], ["Si", 0.8333, 0.0, 0.4271], ["Si", 0.6667, 0.1667, 0.4271], ["Si", 0.8333, 0.5, 0.4271], ["Si", 0.0, 0.8333, 0.4271], ["Si", 0.0, 0.3333, 0.4271], ["C", 1.0, 0.5, 0.4137], ["C", 0.1667, 0.8333, 0.4137], ["C", 0.0, 0.0, 0.4137], ["C", 0.1667, 0.3333, 0.4137], ["C", 0.3333, 0.6667, 0.4137], ["C", 0.3333, 0.1667, 0.4137], ["C", 0.5, 0.5, 0.4137], ["C", 0.6667, 0.8333, 0.4137], ["C", 0.5, 1.0, 0.4137], ["C", 0.6667, 0.3333, 0.4137], ["C", 0.8333, 0.6667, 0.4137], ["C", 0.8333, 0.1667, 0.4137], ["Si", 1.0, 0.5, 0.3729], ["Si", 0.1667, 0.8333, 0.3729], ["Si", 0.0, 0.0, 0.3729], ["Si", 0.1667, 0.3333, 0.3729], ["Si", 0.3333, 0.6667, 0.3729], ["Si", 0.3333, 0.1667, 0.3729], ["Si", 0.5, 0.5, 0.3729], ["Si", 0.6667, 0.8333, 0.3729], ["Si", 0.5, 1.0, 0.3729], ["Si", 0.6667, 0.3333, 0.3729], ["Si", 0.8333, 0.6667, 0.3729], ["Si", 0.8333, 0.1667, 0.3729], ["C", 0.1667, 0.6667, 0.3594], ["C", 0.3333, 0.0, 0.3594], ["C", 0.1667, 0.1667, 0.3594], ["C", 0.3333, 0.5, 0.3594], ["C", 0.5, 0.8333, 0.3594], ["C", 0.5, 0.3333, 0.3594], ["C", 0.6667, 0.6667, 0.3594], ["C", 0.8333, 0.0, 0.3594], ["C", 0.6667, 0.1667, 0.3594], ["C", 0.8333, 0.5, 0.3594], ["C", 0.0, 0.8333, 0.3594], ["C", 0.0, 0.3333, 0.3594], ["H", 0.1667, 0.6667, 0.3364], ["H", 0.3333, 0.0, 0.3364], ["H", 0.1667, 0.1667, 0.3364], ["H", 0.3333, 0.5, 0.3364], ["H", 0.5, 0.8333, 0.3364], ["H", 0.5, 0.3333, 0.3364], ["H", 0.6667, 0.6667, 0.3364], ["H", 0.8333, 0.0, 0.3364], ["H", 0.6667, 0.1667, 0.3364], ["H", 0.8333, 0.5, 0.3364], ["H", 0.0, 0.8333, 0.3364], ["H", 0.0, 0.3333, 0.3364], ["Si", 0.0007, 0.5021, 0.0008], ["Si", 0.165, 0.833, 0.9996], ["Si", 0.0009, 0.003, 0.0006], ["Si", 0.165, 0.3366, 0.001], ["Si", 0.3445, 0.6692, 0.9969], ["Si", 0.329, 0.1652, 0.9982], ["Si", 0.5051, 0.5, 0.9998], ["Si", 0.6709, 0.836, 0.0002], ["Si", 0.5013, 0.001, 0.9995], ["Si", 0.6676, 0.3353, 0.0005], ["Si", 0.8326, 0.6671, 0.001], ["Si", 0.8303, 0.1682, 0.0012], ["C", 0.1719, 0.6686, 0.0116], ["C", 0.3321, 0.9996, 0.0122], ["C", 0.1668, 0.1693, 0.0134], ["C", 0.3365, 0.5011, 0.0126], ["C", 0.5029, 0.8356, 0.0129], ["C", 0.4982, 0.3303, 0.013], ["C", 0.6679, 0.6684, 0.0139], ["C", 0.8353, 0.0035, 0.0135], ["C", 0.6654, 0.1678, 0.014], ["C", 0.8341, 0.5015, 0.0141], ["C", 0.0003, 0.8348, 0.0136], ["C", 0.9977, 0.3347, 0.0141], ["Si", 0.1684, 0.6673, 0.0534], ["Si", 0.333, 0.9999, 0.0535], ["Si", 0.1671, 0.1673, 0.0541], ["Si", 0.3343, 0.5006, 0.0536], ["Si", 0.5001, 0.8332, 0.0537], ["Si", 0.4989, 0.332, 0.0538], ["Si", 0.6666, 0.6668, 0.0542], ["Si", 0.8337, 0.0006, 0.0543], ["Si", 0.6661, 0.1667, 0.0544], ["Si", 0.8332, 0.4999, 0.0544], ["Si", 0.0, 0.8335, 0.0542], ["Si", 0.9992, 0.3334, 0.0545], ["C", 0.1667, 0.5, 0.0676], ["C", 0.3333, 0.8333, 0.0676], ["C", 0.1667, 1.0, 0.0676], ["C", 0.3333, 0.3333, 0.0676], ["C", 0.5, 0.6667, 0.0676], ["C", 0.5, 0.1667, 0.0676], ["C", 0.6667, 0.5, 0.0676], ["C", 0.8333, 0.8333, 0.0676], ["C", 0.6667, 1.0, 0.0676], ["C", 0.8333, 0.3333, 0.0676], ["C", 0.0, 0.6667, 0.0676], ["C", 0.0, 0.1667, 0.0676], ["Si", 0.1667, 0.5, 0.1084], ["Si", 0.3333, 0.8333, 0.1084], ["Si", 0.1667, 1.0, 0.1084], ["Si", 0.3333, 0.3333, 0.1084], ["Si", 0.5, 0.6667, 0.1084], ["Si", 0.5, 0.1667, 0.1084], ["Si", 0.6667, 0.5, 0.1084], ["Si", 0.8333, 0.8333, 0.1084], ["Si", 0.6667, 1.0, 0.1084], ["Si", 0.8333, 0.3333, 0.1084], ["Si", 0.0, 0.6667, 0.1084], ["Si", 0.0, 0.1667, 0.1084], ["C", 0.1667, 0.6667, 0.1219], ["C", 0.3333, 0.0, 0.1219], ["C", 0.1667, 0.1667, 0.1219], ["C", 0.3333, 0.5, 0.1219], ["C", 0.5, 0.8333, 0.1219], ["C", 0.5, 0.3333, 0.1219], ["C", 0.6667, 0.6667, 0.1219], ["C", 0.8333, 0.0, 0.1219], ["C", 0.6667, 0.1667, 0.1219], ["C", 0.8333, 0.5, 0.1219], ["C", 0.0, 0.8333, 0.1219], ["C", 0.0, 0.3333, 0.1219], ["Si", 0.1667, 0.6667, 0.1625], ["Si", 0.3333, 0.0, 0.1625], ["Si", 0.1667, 0.1667, 0.1625], ["Si", 0.3333, 0.5, 0.1625], ["Si", 0.5, 0.8333, 0.1625], ["Si", 0.5, 0.3333, 0.1625], ["Si", 0.6667, 0.6667, 0.1625], ["Si", 0.8333, 0.0, 0.1625], ["Si", 0.6667, 0.1667, 0.1625], ["Si", 0.8333, 0.5, 0.1625], ["Si", 0.0, 0.8333, 0.1625], ["Si", 0.0, 0.3333, 0.1625], ["C", 1.0, 0.5, 0.176], ["C", 0.1667, 0.8333, 0.176], ["C", 0.0, 0.0, 0.176], ["C", 0.1667, 0.3333, 0.176], ["C", 0.3333, 0.6667, 0.176], ["C", 0.3333, 0.1667, 0.176], ["C", 0.5, 0.5, 0.176], ["C", 0.6667, 0.8333, 0.176], ["C", 0.5, 1.0, 0.176], ["C", 0.6667, 0.3333, 0.176], ["C", 0.8333, 0.6667, 0.176], ["C", 0.8333, 0.1667, 0.176], ["Si", 1.0, 0.5, 0.2167], ["Si", 0.1667, 0.8333, 0.2167], ["Si", 0.0, 0.0, 0.2167], ["Si", 0.1667, 0.3333, 0.2167], ["Si", 0.3333, 0.6667, 0.2167], ["Si", 0.3333, 0.1667, 0.2167], ["Si", 0.5, 0.5, 0.2167], ["Si", 0.6667, 0.8333, 0.2167], ["Si", 0.5, 1.0, 0.2167], ["Si", 0.6667, 0.3333, 0.2167], ["Si", 0.8333, 0.6667, 0.2167], ["Si", 0.8333, 0.1667, 0.2167], ["C", 0.1667, 0.6667, 0.2303], ["C", 0.3333, 0.0, 0.2303], ["C", 0.1667, 0.1667, 0.2303], ["C", 0.3333, 0.5, 0.2303], ["C", 0.5, 0.8333, 0.2303], ["C", 0.5, 0.3333, 0.2303], ["C", 0.6667, 0.6667, 0.2303], ["C", 0.8333, 0.0, 0.2303], ["C", 0.6667, 0.1667, 0.2303], ["C", 0.8333, 0.5, 0.2303], ["C", 0.0, 0.8333, 0.2303], ["C", 0.0, 0.3333, 0.2303], ["H", 0.1667, 0.6667, 0.2533], ["H", 0.3333, 0.0, 0.2533], ["H", 0.1667, 0.1667, 0.2533], ["H", 0.3333, 0.5, 0.2533], ["H", 0.5, 0.8333, 0.2533], ["H", 0.5, 0.3333, 0.2533], ["H", 0.6667, 0.6667, 0.2533], ["H", 0.8333, 0.0, 0.2533], ["H", 0.6667, 0.1667, 0.2533], ["H", 0.8333, 0.5, 0.2533], ["H", 0.0, 0.8333, 0.2533], ["H", 0.0, 0.3333, 0.2533], ["Ga", 0.649, 0.175, 0.9465], ["Ga", 0.7957, 0.9714, 0.8434], ["O", 0.8014, 0.7512, 0.7697], ["O", 0.9973, 0.9945, 0.6243], ["O", 0.8418, 0.5744, 0.9163], ["O", 0.3762, 0.4315, 0.7775], ["O", 0.2866, 0.0117, 0.8068], ["O", 0.8298, 0.835, 0.667], ["O", 0.9595, 0.6721, 0.8623], ["O", 0.0258, 0.2503, 0.7716], ["Ga", 0.3488, 0.5791, 0.7903], ["Ga", 0.6706, 0.52, 0.9385], ["O", 0.5508, 0.3653, 0.9145], ["Ga", 0.827, 0.1921, 0.7431], ["O", 0.4267, 0.1756, 0.7575], ["O", 0.7888, 0.9997, 0.7505], ["Ga", 0.2791, 0.8314, 0.898], ["O", 0.3747, 0.6741, 0.9622], ["O", 0.837, 0.6735, 0.6244], ["O", 0.1135, 0.6771, 0.9116], ["O", 0.6588, 0.16, 0.7184], ["Ba", 0.9498, 0.3747, 0.8138], ["O", 0.7909, 0.3916, 0.8649], ["O", 0.446, 0.8371, 0.9097], ["O", 0.9902, 0.3147, 0.7202], ["O", 0.4982, 0.671, 0.672], ["O", 0.6144, 0.5119, 0.8573], ["Ga", 0.9982, 0.8353, 0.647], ["O", 0.2414, 0.8529, 0.7484], ["O", 0.6503, 0.8218, 0.6254], ["O", 0.9053, 0.1558, 0.8552], ["Ga", 0.1242, 0.685, 0.7684], ["O", 0.1008, 0.693, 0.8074], ["O", 0.1609, 0.9988, 0.6669], ["O", 0.4325, 0.6291, 0.865], ["O", 0.8341, 0.6579, 0.9656], ["O", 0.7914, 0.8177, 0.8645], ["Ga", 0.6105, 0.9885, 0.8929], ["O", 0.1658, 0.3103, 0.6254], ["O", 0.1638, 0.8369, 0.6244], ["Ga", 0.1839, 0.8548, 0.8299], ["Ga", 0.1532, 0.3875, 0.7445], ["O", 0.7598, 0.4896, 0.8066], ["O", 0.9964, 0.1562, 0.6716], ["O", 0.5311, 0.6978, 0.7514], ["O", 0.6122, 0.9406, 0.8548], ["Ga", 0.9538, 0.5218, 0.8906], ["O", 0.8186, 0.9635, 0.8045], ["O", 0.1674, 0.5041, 0.674], ["Ga", 0.7938, 0.5779, 0.7712], ["O", 0.6711, 0.5052, 0.6691], ["O", 0.7201, 0.9408, 0.9151], ["O", 0.6713, 0.3519, 0.6254], ["Ga", 0.8277, 0.006, 0.6517], ["O", 0.9991, 0.6728, 0.6681], ["Ga", 0.2816, 0.1183, 0.8737], ["Ga", 0.6112, 0.2991, 0.8852], ["O", 0.5247, 0.4993, 0.9653], ["Ga", 0.6585, 0.663, 0.6518], ["Ga", 0.965, 0.834, 0.8791], ["Ba", 0.4651, 0.295, 0.8113], ["O", 0.0067, 0.0055, 0.965], ["O", 0.1236, 0.9577, 0.8561], ["Ba", 0.3266, 0.3842, 0.9264], ["O", 0.5873, 0.6437, 0.9173], ["O", 0.0002, 0.5179, 0.6257], ["O", 0.3067, 0.1518, 0.9628], ["Ga", 0.6595, 0.165, 0.6771], ["Ga", 0.9898, 0.6538, 0.9441], ["O", 0.9894, 0.9021, 0.9163], ["Ga", 0.4843, 0.5048, 0.7448], ["Ga", 0.6797, 0.823, 0.7761], ["O", 0.8229, 0.1787, 0.9648], ["O", 0.0139, 0.1824, 0.9204], ["Ga", 0.6109, 0.6536, 0.8782], ["O", 0.5185, 0.5043, 0.6254], ["O", 0.8219, 0.1371, 0.6256], ["Ga", 0.5068, 0.3391, 0.6503], ["Ga", 0.8869, 0.988, 0.9338], ["O", 0.4638, 0.1771, 0.861], ["O", 0.5137, 0.0109, 0.9644], ["Ga", 0.5408, 0.7736, 0.9379], ["Ba", 0.972, 0.8205, 0.7171], ["Ga", 0.6101, 0.2653, 0.7452], ["O", 0.3245, 0.6765, 0.6254], ["O", 0.0923, 0.0156, 0.7591], ["Ga", 0.262, 0.4473, 0.857], ["O", 0.1038, 0.4429, 0.8745], ["O", 0.9127, 0.3554, 0.9135], ["Ga", 0.1618, 0.6591, 0.6511], ["O", 0.7544, 0.2719, 0.7688], ["O", 0.652, 0.9861, 0.6712], ["Ga", 0.8335, 0.4992, 0.6507], ["O", 0.6751, 0.3387, 0.9649], ["O", 0.9993, 0.5013, 0.9649], ["O", 0.6315, 0.1561, 0.9073], ["O", 0.6323, 0.4568, 0.7459], ["Ga", 0.3314, 0.0009, 0.6505], ["O", 0.2061, 0.5643, 0.7638], ["O", 0.9494, 0.6036, 0.7506], ["O", 0.3396, 0.1656, 0.6249], ["Ga", 0.4399, 0.779, 0.8424], ["Ga", 0.1655, 0.173, 0.651], ["Ga", 0.2605, 0.0132, 0.7678], ["Ga", 0.997, 0.3278, 0.6797], ["Ga", 0.1656, 0.9911, 0.942], ["O", 0.6898, 0.8475, 0.9652], ["Ga", 0.9898, 0.3274, 0.9465], ["O", 0.2726, 0.0042, 0.9076], ["O", 0.3386, 0.3256, 0.6693], ["O", 0.3003, 0.8204, 0.8569], ["Ga", 0.3353, 0.4905, 0.6795], ["Ga", 0.9595, 0.0531, 0.774], ["O", 0.3206, 0.4513, 0.7206], ["Ba", 0.4613, 0.8551, 0.72], ["O", 0.4916, 0.1664, 0.6693], ["O", 0.3273, 0.8304, 0.6693], ["O", 0.8321, 0.3379, 0.6714], ["O", 0.4905, 0.7584, 0.805], ["Ga", 0.9764, 0.2575, 0.8877], ["O", 0.4771, 0.9809, 0.625], ["O", 0.1478, 0.3448, 0.9662], ["O", 0.1445, 0.8274, 0.9631], ["Ga", 0.7876, 0.5451, 0.8438], ["O", 0.2602, 0.2824, 0.8713], ["O", 0.2315, 0.4829, 0.8209], ["Ga", 0.4889, 0.8291, 0.6479]]}, "definitions": "The barrier for holes is the channel's valence edge less the insulator's, and that for electrons is the insulator's conduction edge less the channel's. By our own rule, the glass's valence edge passes over one filled level for every 20 anions, which in oxides usually puts it 0.2 to 0.7 eV under the highest, and with nitrogen can put it further. Its conduction edge passes over up to as many empty levels that are spread over fewer than ten atoms.", "run_times": ["r²SCAN and HSE06 on the channel's crystal (8 atoms): 8 s on 16 vCPUs (Intel Xeon).", "melt, quench and vibrations of the glass with PET-MAD, 6 runs (120 atoms): 2,354 to 5,674 s each on 4 vCPUs (AMD EPYC).", "r²SCAN relaxation of the glass in the DFT code, 6 runs (120 atoms): 189 to 920 s each on 16 vCPUs (AMD EPYC, Intel Xeon).", "levels of the glass in the DFT code, once with HSE06 and twice with dielectric-dependent PBE0, 6 runs (120 atoms): 683 to 1,660 s each on 16 vCPUs (Intel Xeon).", "melt and quench of the insulator on the channel with PET-MAD, 10 runs (295 atoms): 1,328 to 2,209 s each on 16 vCPUs (AMD EPYC).", "r²SCAN relaxation of the stack in the DFT code, 10 runs (391 atoms): 235 to 447 s each on 16 vCPUs (Intel Xeon)."]}